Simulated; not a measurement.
{"series": "GaN with 4 X on cation sites, in a cell of 48 formula units, as a film at -1% strain", "what_changes": "the element X", "about": "These values are gathered from the members' own records, and the series may have further members that aren't given here. A pair of members is compared in the methods that have both. The methods disagree on it if two put it in opposite orders, each by more than any stated margin, and it's otherwise too close to tell if one is within that margin. Signs are counted likewise. A percentage is null where the mean size is within the margin. Agreement between methods doesn't show that they're right.", "quantities": [{"quantity": "the wurtzite phase's gap, in eV", "methods_and_checks": ["DFT, from structures that the learned potential PET-MAD proposed. Each semilocal functional has its own relaxations, and any other method is a single point on those of r²SCAN+rVV10. A film is a bulk cell, strained from its own composition's stress-free wurtzite phase. The gap counts a defect's level. The nearest checks against measurements follow. The HSE06 gap, against AlScN, AlBN, AlYN and ZnMgO films: 12% off on 13 values (mark 10%); the changes are 39% off; 7 of 8 go the right way. This missed our marks."], "members": [{"member": "Sc", "r²SCAN+rVV10": 2.63, "r²SCAN": 2.63, "PBEsol": 2.15, "LDA": 2.38, "HSE06": 3.51}, {"member": "B", "r²SCAN+rVV10": 2.62, "r²SCAN": 2.62, "PBEsol": 2.14, "LDA": 2.38, "HSE06": 3.54}, {"member": "Y", "r²SCAN+rVV10": 2.43, "r²SCAN": 2.43, "PBEsol": 1.97, "LDA": 2.18, "HSE06": 3.3}, {"member": "Gd", "r²SCAN+rVV10": 2.35, "r²SCAN": 2.35, "PBEsol": 1.88, "LDA": 2.09, "HSE06": 3.26}, {"member": "La", "r²SCAN+rVV10": 1.91, "r²SCAN": 1.92, "PBEsol": 1.46, "LDA": 1.64, "HSE06": 2.84}, {"member": "Lu", "r²SCAN+rVV10": 2.49, "r²SCAN": 2.48, "PBEsol": 2.02, "LDA": 2.25, "HSE06": 3.36}, {"member": "In", "r²SCAN+rVV10": 2.09, "r²SCAN": 2.08, "PBEsol": 1.63, "LDA": 1.84, "HSE06": 2.97}], "agreement": {"margin": 0.03, "all methods": {"on_each_member's_sign": {"agree": 7, "disagree": 0}, "on_each_pair's_order": {"agree": 20, "disagree": 0, "too_close_to_tell": 1}}, "r²SCAN against r²SCAN+rVV10": {"on_each_member's_sign": {"agree": 7, "disagree": 0}, "on_each_pair's_order": {"agree": 20, "disagree": 0, "too_close_to_tell": 1}, "mean_difference": -0.00143, "mean_absolute_difference_as_percent_of_the_mean_size": 0.2, "mean_absolute_difference_in_changes_between_members_as_percent_of_their_mean_size": 2.4}, "PBEsol against r²SCAN+rVV10": {"on_each_member's_sign": {"agree": 7, "disagree": 0}, "on_each_pair's_order": {"agree": 20, "disagree": 0, "too_close_to_tell": 1}, "mean_difference": -0.467, "mean_absolute_difference_as_percent_of_the_mean_size": 19.8, "mean_absolute_difference_in_changes_between_members_as_percent_of_their_mean_size": 4.2}, "LDA against r²SCAN+rVV10": {"on_each_member's_sign": {"agree": 7, "disagree": 0}, "on_each_pair's_order": {"agree": 20, "disagree": 0, "too_close_to_tell": 1}, "mean_difference": -0.251, "mean_absolute_difference_as_percent_of_the_mean_size": 10.7, "mean_absolute_difference_in_changes_between_members_as_percent_of_their_mean_size": 3.9}, "HSE06 against r²SCAN+rVV10": {"on_each_member's_sign": {"agree": 7, "disagree": 0}, "on_each_pair's_order": {"agree": 20, "disagree": 0, "too_close_to_tell": 1}, "mean_difference": 0.894, "mean_absolute_difference_as_percent_of_the_mean_size": 37.9, "mean_absolute_difference_in_changes_between_members_as_percent_of_their_mean_size": 9.2}}}, {"quantity": "the barrier to uniform reversal by the layered hexagonal structure, in meV per formula unit", "methods_and_checks": ["DFT, from structures that the learned potential PET-MAD proposed. Each semilocal functional has its own relaxations, and any other method is a single point on those of r²SCAN+rVV10. A film is a bulk cell, strained from its own composition's stress-free wurtzite phase. A barrier is its top over the starting state, so it leaves out the larger climb from any lower structure on the way. Barriers have no measured values. The nearest checks against measurements follow, for r²SCAN+rVV10. The steepest slope of a uniform reversal's energy against its polarisation, in stress-free cells, against alloy films' coercive fields: 4.0 times as large on 9 values (mark 50%). This missed our marks. In clamped AlScN it's 6 times. Films switch by nuclei and moving walls. That slope's relative changes, against those of coercive fields: the changes are 39% off; 12 of 14 go the right way. This met our marks."], "members": [{"member": "Sc", "r²SCAN+rVV10": 570.0, "r²SCAN": 557.5, "PBEsol": 541.6, "LDA": 569.9, "HSE06": 565.8}, {"member": "B", "r²SCAN+rVV10": 522.4, "r²SCAN": 502.7, "PBEsol": 504.0, "LDA": 536.5, "HSE06": 509.3}, {"member": "Y", "r²SCAN+rVV10": 555.1, "r²SCAN": 540.3, "PBEsol": 525.6, "LDA": 554.6, "HSE06": 548.2}, {"member": "Gd", "r²SCAN+rVV10": 558.7, "r²SCAN": 542.6, "PBEsol": 528.5, "LDA": 558.2, "HSE06": 551.2}, {"member": "La", "r²SCAN+rVV10": 536.1, "r²SCAN": 515.1, "PBEsol": 508.0, "LDA": 536.1, "HSE06": 523.3}, {"member": "Lu", "r²SCAN+rVV10": 567.0, "r²SCAN": 553.5, "PBEsol": 538.4, "LDA": 567.9, "HSE06": 563.4}, {"member": "In", "r²SCAN+rVV10": 620.3, "r²SCAN": 604.2, "PBEsol": 590.0, "LDA": 622.3, "HSE06": 613.9}], "agreement": {"margin": 2.0, "all methods": {"on_each_member's_sign": {"agree": 7, "disagree": 0}, "on_each_pair's_order": {"agree": 19, "disagree": 0, "too_close_to_tell": 2}}, "r²SCAN against r²SCAN+rVV10": {"on_each_member's_sign": {"agree": 7, "disagree": 0}, "on_each_pair's_order": {"agree": 21, "disagree": 0}, "mean_difference": -16.2, "mean_absolute_difference_as_percent_of_the_mean_size": 2.9, "mean_absolute_difference_in_changes_between_members_as_percent_of_their_mean_size": 10.5}, "PBEsol against r²SCAN+rVV10": {"on_each_member's_sign": {"agree": 7, "disagree": 0}, "on_each_pair's_order": {"agree": 21, "disagree": 0}, "mean_difference": -27.6, "mean_absolute_difference_as_percent_of_the_mean_size": 4.9, "mean_absolute_difference_in_changes_between_members_as_percent_of_their_mean_size": 11.0}, "LDA against r²SCAN+rVV10": {"on_each_member's_sign": {"agree": 7, "disagree": 0}, "on_each_pair's_order": {"agree": 19, "disagree": 0, "too_close_to_tell": 2}, "mean_difference": 2.27, "mean_absolute_difference_as_percent_of_the_mean_size": 0.5, "mean_absolute_difference_in_changes_between_members_as_percent_of_their_mean_size": 13.3}, "HSE06 against r²SCAN+rVV10": {"on_each_member's_sign": {"agree": 7, "disagree": 0}, "on_each_pair's_order": {"agree": 21, "disagree": 0}, "mean_difference": -7.79, "mean_absolute_difference_as_percent_of_the_mean_size": 1.4, "mean_absolute_difference_in_changes_between_members_as_percent_of_their_mean_size": 12.5}}}, {"quantity": "the barrier on the lowest free path found, in meV per formula unit", "methods_and_checks": ["DFT, from structures that the learned potential PET-MAD proposed. Each semilocal functional has its own relaxations, and any other method is a single point on those of r²SCAN+rVV10. A film is a bulk cell, strained from its own composition's stress-free wurtzite phase. A barrier is its top over the starting state, so it leaves out the larger climb from any lower structure on the way. On a free path the rows of atoms needn't reverse in step, so its barrier depends on the cell's size. The main method is r²SCAN+rVV10. The other methods have only the saddle that is highest in the main one. Barriers have no measured values. The nearest checks against measurements follow, for r²SCAN+rVV10. The steepest slope of a uniform reversal's energy against its polarisation, in stress-free cells, against alloy films' coercive fields: 4.0 times as large on 9 values (mark 50%). This missed our marks. In clamped AlScN it's 6 times. Films switch by nuclei and moving walls. That slope's relative changes, against those of coercive fields: the changes are 39% off; 12 of 14 go the right way. This met our marks."], "members": [{"member": "Sc", "r²SCAN+rVV10": 114.5, "r²SCAN": 108.0, "PBEsol": 106.6, "LDA": 114.0, "HSE06": 105.5}, {"member": "B", "r²SCAN+rVV10": 121.4, "r²SCAN": 114.0, "PBEsol": 116.4, "LDA": 125.6, "HSE06": 111.9}, {"member": "Y", "r²SCAN+rVV10": 104.4, "r²SCAN": 98.0, "PBEsol": 98.3, "LDA": 105.2, "HSE06": 95.7}, {"member": "Gd", "r²SCAN+rVV10": 102.4, "r²SCAN": 96.0, "PBEsol": 96.4, "LDA": 103.3, "HSE06": 93.1}, {"member": "La", "r²SCAN+rVV10": 88.3, "r²SCAN": 81.6, "PBEsol": 82.7, "LDA": 89.1, "HSE06": 79.1}, {"member": "Lu", "r²SCAN+rVV10": 112.2, "r²SCAN": 105.4, "PBEsol": 105.2, "LDA": 112.9, "HSE06": 101.9}, {"member": "In", "r²SCAN+rVV10": 124.9, "r²SCAN": 117.6, "PBEsol": 117.0, "LDA": 125.6, "HSE06": 114.9}], "agreement": {"margin": 2.0, "all methods": {"on_each_member's_sign": {"agree": 7, "disagree": 0}, "on_each_pair's_order": {"agree": 18, "disagree": 0, "too_close_to_tell": 3}}, "r²SCAN against r²SCAN+rVV10": {"on_each_member's_sign": {"agree": 7, "disagree": 0}, "on_each_pair's_order": {"agree": 20, "disagree": 0, "too_close_to_tell": 1}, "mean_difference": -6.79, "mean_absolute_difference_as_percent_of_the_mean_size": 6.2, "mean_absolute_difference_in_changes_between_members_as_percent_of_their_mean_size": 3.2}, "PBEsol against r²SCAN+rVV10": {"on_each_member's_sign": {"agree": 7, "disagree": 0}, "on_each_pair's_order": {"agree": 18, "disagree": 0, "too_close_to_tell": 3}, "mean_difference": -6.5, "mean_absolute_difference_as_percent_of_the_mean_size": 5.9, "mean_absolute_difference_in_changes_between_members_as_percent_of_their_mean_size": 9.1}, "LDA against r²SCAN+rVV10": {"on_each_member's_sign": {"agree": 7, "disagree": 0}, "on_each_pair's_order": {"agree": 18, "disagree": 0, "too_close_to_tell": 3}, "mean_difference": 1.09, "mean_absolute_difference_as_percent_of_the_mean_size": 1.1, "mean_absolute_difference_in_changes_between_members_as_percent_of_their_mean_size": 9.2}, "HSE06 against r²SCAN+rVV10": {"on_each_member's_sign": {"agree": 7, "disagree": 0}, "on_each_pair's_order": {"agree": 20, "disagree": 0, "too_close_to_tell": 1}, "mean_difference": -9.43, "mean_absolute_difference_as_percent_of_the_mean_size": 8.6, "mean_absolute_difference_in_changes_between_members_as_percent_of_their_mean_size": 4.5}}}, {"quantity": "the polarisation that reverses by the layered hexagonal structure, in μC/cm²", "methods_and_checks": ["DFT, from structures that the learned potential PET-MAD proposed. Each semilocal functional has its own relaxations, and any other method is a single point on those of r²SCAN+rVV10. A film is a bulk cell, strained from its own composition's stress-free wurtzite phase. The nearest checks against measurements follow, for r²SCAN+rVV10. The polarisation, against the remanent one of AlScN, AlBN, AlYN, AlGdN, GaScN and ZnMgO films: 7% off on 15 values (mark 10%); the changes are 37% off; 6 of 6 go the right way. This met our marks."], "members": [{"member": "Sc", "r²SCAN+rVV10": 134.6, "r²SCAN": 133.9, "PBEsol": 134.3, "LDA": 137.1}, {"member": "B", "r²SCAN+rVV10": 142.2, "r²SCAN": 141.4, "PBEsol": 141.9, "LDA": 144.9}, {"member": "Y", "r²SCAN+rVV10": 131.6, "r²SCAN": 130.9, "PBEsol": 131.4, "LDA": 134.1}, {"member": "Gd", "r²SCAN+rVV10": 131.5, "r²SCAN": 130.8, "PBEsol": 131.2, "LDA": 134.0}, {"member": "La", "r²SCAN+rVV10": 130.7, "r²SCAN": 129.9, "PBEsol": 130.2, "LDA": 133.0}, {"member": "Lu", "r²SCAN+rVV10": 133.0, "r²SCAN": 132.3, "PBEsol": 132.8, "LDA": 135.6}, {"member": "In", "r²SCAN+rVV10": 135.5, "r²SCAN": 134.7, "PBEsol": 135.1, "LDA": 138.1}], "agreement": {"margin": 0.3, "all methods": {"on_each_member's_sign": {"agree": 7, "disagree": 0}, "on_each_pair's_order": {"agree": 20, "disagree": 0, "too_close_to_tell": 1}}, "r²SCAN against r²SCAN+rVV10": {"on_each_member's_sign": {"agree": 7, "disagree": 0}, "on_each_pair's_order": {"agree": 20, "disagree": 0, "too_close_to_tell": 1}, "mean_difference": -0.743, "mean_absolute_difference_as_percent_of_the_mean_size": 0.6, "mean_absolute_difference_in_changes_between_members_as_percent_of_their_mean_size": 1.3}, "PBEsol against r²SCAN+rVV10": {"on_each_member's_sign": {"agree": 7, "disagree": 0}, "on_each_pair's_order": {"agree": 20, "disagree": 0, "too_close_to_tell": 1}, "mean_difference": -0.314, "mean_absolute_difference_as_percent_of_the_mean_size": 0.2, "mean_absolute_difference_in_changes_between_members_as_percent_of_their_mean_size": 2.9}, "LDA against r²SCAN+rVV10": {"on_each_member's_sign": {"agree": 7, "disagree": 0}, "on_each_pair's_order": {"agree": 20, "disagree": 0, "too_close_to_tell": 1}, "mean_difference": 2.53, "mean_absolute_difference_as_percent_of_the_mean_size": 1.9, "mean_absolute_difference_in_changes_between_members_as_percent_of_their_mean_size": 3.3}}}]}